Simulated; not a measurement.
{"formula": "C14H15NO3S", "space_group": "P2_1", "property": "band gap", "method": {"name": "HSE06, without phonons or spin–orbit coupling, but for the values that name the coupling", "program": "dft", "known_error": ""}, "notes": ["HSE06's band edges were sought on its k-mesh, at points where the ground state's bands lie at or near their edges, and where its own levels pointed to a narrower gap. So a place that symmetry doesn't fix is usually taken from those bands, and is only rough.", "Coordinates of k are in the reciprocal axes of the conventional cell."], "caution": "The crystal's structure or ground state is in some doubt; see the notes after the results.", "values": {"band_gap_eV": 3.95, "gap_type": "indirect, but nearly direct", "valence_top_at": "zone-boundary point k = (0, 0, 0.5)", "conduction_bottom_at": "near k = (0, 0.44, 0.45)", "least_direct_gap_eV": 3.96, "least_direct_gap_at": "zone-boundary point k = (0, 0, 0.5)", "band_gap_with_spin_orbit_eV": 3.95}, "structure": {"cell": {"a": 8.404, "b": 5.213, "c": 15.14, "beta": 100.31}, "sites": [["C", "2a", 0.0189, 0, 0.1923], ["C", "2a", 0.0277, 0.0811, 0.9229], ["C", "2a", 0.1274, 0.6417, 0.1201], ["C", "2a", 0.1499, 0.8536, 0.1772], ["C", "2a", 0.1356, 0.4378, 0.8521], ["C", "2a", 0.1606, 0.5873, 0.5014], ["C", "2a", 0.161, 0.2283, 0.9105], ["C", "2a", 0.2148, 0.573, 0.4205], ["C", "2a", 0.2073, 0.7916, 0.5599], ["C", "2a", 0.1883, 0.0028, 0.6964], ["C", "2a", 0.3191, 0.7603, 0.3978], ["C", "2a", 0.3089, 0.9818, 0.5365], ["C", "2a", 0.3271, 0.1553, 0.9573], ["C", "2a", 0.3659, 0.9634, 0.4561], ["H", "2a", 0.0389, 0.1612, 0.2379], ["H", "2a", 0.0809, 0.4417, 0.5202], ["H", "2a", 0.0459, 0.9181, 0.968], ["H", "2a", 0.2302, 0.5285, 0.109], ["H", "2a", 0.1794, 0.4124, 0.3758], ["H", "2a", 0.1235, -0.0257, 0.7517], ["H", "2a", 0.2384, 0.5509, 0.8406], ["H", "2a", 0.1495, 0.1844, 0.6632], ["H", "2a", 0.3184, 1.0096, 0.7224], ["H", "2a", 0.3234, 0.0516, 0.0195], ["H", "2a", 0.385, 0.0309, 0.9141], ["H", "2a", 0.3469, 0.1417, 0.5806], ["H", "2a", 0.4051, 0.3227, 0.9716], ["H", "2a", 0.3899, 0.5457, 0.2974], ["H", "2a", 0.4494, 0.106, 0.4394], ["O", "2a", 0.1472, 0.7907, 0.6375], ["O", "2a", 0.3462, 0.184, 0.2677], ["O", "2a", 0.4576, 0.8578, 0.1746], ["N", "2a", 0.3888, 0.731, 0.3192], ["S", "2a", 0.347, 0.9266, 0.233]], "relaxed_in": "r²SCAN+rVV10", "starting_structure": "a measured one from the Crystallography Open Database"}, "ground_state": {"method": "r²SCAN+rVV10", "program": "dft", "energy_above_hull_meV_per_atom": 211, "band_gap_eV": 3.16, "magnetic_order": "none"}, "notes_on_the_results": {"notes": ["Spin–orbit coupling doesn't change the gap in r²SCAN on this structure, and so is taken not to change HSE06's.", "The remaining notes are on the crystal's structure and ground state.", "The crystal's relaxation moved far from the starting structure.", "Its volume ends 8% smaller and its cell's a ends 8% shorter than in the measured structure from which it began. The calculation leaves out thermal and zero-point expansion."]}, "run_times": {"this_property": ["HSE06 single point with band energies (68 atoms, 8 k-points, bands at 6 k-points): 81 s on 16 vCPUs (Intel Xeon).", "r²SCAN single point, 2 runs (68 atoms): 10 s (18 k-points) and 70 s (60 k-points) on 16 vCPUs (Intel Xeon).", "r²SCAN single point with band energies, 3 runs (68 atoms, 18 k-points): from 29 s (bands at 15 k-points) to 51 s (bands at 31 k-points) on 16 vCPUs (Intel Xeon), summing to 1.9 min.", "r²SCAN+SOC single point with band energies (68 atoms, 18 k-points, with a search for the band edges over many further k-points): 5.2 min on 16 vCPUs (Intel Xeon).", "Together these used 2.6 vCPU-hours.", "Of these, the runs added for a study of the band edges with spin–orbit coupling (methods run: r²SCAN, r²SCAN+SOC) used 2.2 vCPU-hours.", "A calculation may also rest on runs that weren't added for it."]}}